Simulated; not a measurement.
{"formula": "Cu3MoO3F3", "space_group": "R3", "property": "relaxed structure and formation energy", "method": {"name": "r²SCAN", "program": "dft", "known_error": "On oxides and halides in our tests, it missed measured formation enthalpies by 0.07 eV per atom and volumes by 1% on average. Its competing phases and elements may have used any of our builds. Put on one zero, their energies agreed within 0.13 meV per atom in nine of ten, but about one magnetic run in fifty ended in another state."}, "notes": ["The hull is built from a list of measured and predicted phases of these elements, in the same method. Most of those were relaxed by a learned potential and then loosely by DFT, which in a few left the potential's cell as it was.", "In our tests the cohesive energies of 22 transition metals missed by 0.4 eV per atom on average, and a compound carries its elements' errors in proportion.", "A label such as Cu1 counts that element's sites, in the structure's order.", "The formation energy is relative to fcc Cu, bcc Mo, O₂ molecules and F₂ molecules.", "Our list of phases has no other structure of this formula, so none was compared.", "r²SCAN binds monovalent Cu in oxides too weakly against divalent Cu and the metal, by about 0.1 eV for each Cu atom in our test against measurement. So it makes Cu₂O unstable against CuO and Cu, though the real one is stable.", "r²SCAN puts Cu's and Ag's filled d levels too high, so such a compound's gap is typically 0.8 to 1.5 eV too narrow, and can close."], "caution": "Some of these results are doubtful; see the notes after them.", "values": {"formation_energy_eV_per_atom": -1.576, "energy_above_hull_meV_per_atom": 93, "cohesive_energy_eV_per_atom": 4.42, "band_gap_eV": 0.81, "gap_is_direct": false, "least_direct_gap_eV": 0.85, "density_g_per_cm3": 5.44, "volume_Å3_per_atom": 11.95, "magnetic_order": "none", "dimensions_of_bonding": 3, "is_polar": true, "nearest_neighbours_Å": {"Mo–O": 1.82, "Cu–O": 1.93, "Cu–F": 2.02}, "neighbours": {"Cu1": "3 F at 2.02 Å, 3 O at 2.61 Å and 1 Cu at 2.77 Å", "Cu2": "3 O at 1.93 Å and 1 Cu at 2.77 Å [CuO₃ trigonal plane]", "Cu3": "3 O at 1.95 Å and 3 F at 2.60 Å", "Mo": "3 O at 1.82 Å and 3 F at 2.06 Å [MoO₃F₃ octahedron, angles 79 to 100°]", "O": "1 Mo at 1.82 Å and 3 Cu (1 at 1.93, 1 at 1.95 and 1 at 2.61 Å)", "F": "2 Cu at 2.02 and 2.60 Å and 1 Mo at 2.06 Å"}, "shortest_distances_of_other_pairs_Å": {"Cu–Mo": 2.9}, "lowest_mixture_of_other_formulas": [{"formula": "CuMoO3F2", "space_group": "P2_1/m", "share_of_atoms": 0.7, "formation_energy_eV_per_atom": -1.992, "structure_is_from": "OQMD"}, {"formula": "CuF2", "space_group": "P2_1/c", "share_of_atoms": 0.15, "formation_energy_eV_per_atom": -1.833, "structure_is_from": "the Materials Project"}, {"formula": "Cu", "share_of_atoms": 0.15}], "energy_above_that_mixture_meV_per_atom": 93}, "structure": {"cell": {"a": 5.451, "c": 13.937}, "sites": [["Cu", "3a", 0, 0, 0], ["Cu", "3a", 0, 0, 0.1985], ["Cu", "3a", 0, 0, 0.5399], ["Mo", "3a", 0, 0, 0.7918], ["O", "9b", 0.0012, 0.2963, 0.8528], ["F", "9b", 0.0564, 0.6672, 0.358]], "relaxed_in": "r²SCAN", "before_relaxation": {"source": "a calculated one from the Open Quantum Materials Database", "space_group": "R3", "cell": {"a": 5.36, "c": 13.468}, "sites": [["Cu", "3a", 0, 0, 0], ["Cu", "3a", 0, 0, 0.2148], ["Cu", "3a", 0, 0, 0.4942], ["Mo", "3a", 0, 0, 0.7557], ["O", "9b", 0.0179, 0.3131, 0.8132], ["F", "9b", 0.0623, 0.6976, 0.3147]]}}, "notes_on_the_results": {"notes": ["DFT reaches this structure both by itself and after a learned potential has taken the relaxation's first steps. No distortion of lower symmetry was looked for, except any that an order of spins or orbitals brings, so the crystal may be unstable against one.", "In a separate calculation of its elastic constants at 0 K, a strain lowered the structure's energy, so it came out mechanically unstable. These values are for it undistorted.", "The crystal's relaxation moved far from the starting structure.", "Through their 3 O and 3 F, Cu1 and Cu3 each share a face with 1 Mo, edges with 3 Cu, and corners with 3 Cu (Cu–O–Cu 107 to 108°) and 3 Mo. Through its 3 O, Cu2 shares corners with 6 Cu (Cu–O–Cu 107 to 108°) and 3 Mo. Through its 3 O and 3 F, Mo shares faces with 2 Cu, and corners with 9 Cu.", "No lower state came from starting with parallel or opposed spins.", "The band gap is indirect, from a point near k = (0, 0, 0.7) to the zone-boundary point k = (0, 0, 1.5). The least direct gap lies at a point near k = (0, 0, 1.3). Here k is in the reciprocal axes of the conventional cell."]}, "run_times": {"relaxation_and_ground_state": ["The learned potential PET-MAD, first guess at the structure, which DFT may not use (10 atoms): 16 s on 4 vCPUs (AMD EPYC).", "r²SCAN single point, 7 runs (10 atoms): from 7 s (100 k-points, light settings) to 21 s (400 k-points) on 4 vCPUs (AMD EPYC), summing to 97 s.", "r²SCAN relaxation, 2 runs (10 atoms): 22 s (162 k-points, 8 steps) and 23 s (98 k-points, 11 steps) on 4 vCPUs (AMD EPYC).", "r²SCAN single point with band energies (10 atoms, 6×6×6 k-mesh, bands at 174 k-points): 15 s on 16 vCPUs (AMD EPYC).", "r²SCAN single point with band energies (10 atoms, 6×6×6 k-mesh, bands at 17 k-points): 13 s on 4 vCPUs (AMD EPYC).", "Together these used 15 vCPU-minutes."]}}